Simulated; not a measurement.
{"formula": "Ti4Zn5Ga", "space_group": "C2/m", "property": "plasma frequency and Fermi velocity", "method": {"name": "r²SCAN", "program": "The DFT code and BoltzTraP2 26.3.1", "known_error": "In our tests on 28 metals, its plasma frequencies missed the measured ones by 13% in the median and were mostly too high, most of all in the magnets Fe and FeSn, at 1.7 and 2.6 times the measured."}, "notes": ["BoltzTraP2 interpolated the bands from 514 irreducible k-points. The sums over the Fermi surface are at 300 K, without spin–orbit coupling. The plasma frequency is Drude's, unscreened. All electrons are taken to have one mean free path λ, which isn't calculated. Correlations that make electrons heavier are left out.", "These are the figures of the magnetic order that is given, and can change much with that order.", "The remaining notes are on the crystal's structure and ground state.", "r²SCAN can give a metal moments that are too large, or that the real one lacks, and can choose the wrong order."], "values": {"plasma_frequency_eV": 2.84, "rms_fermi_velocity_1e5_m_per_s": 3.44, "resistivity_times_mean_free_path_1e-16_ohm_m2": 22.0, "lowest_plasma_frequency_eV": 2.05, "highest_plasma_frequency_eV": 3.85, "resistivity_times_mean_free_path_along_best_axis_1e-16_ohm_m2": 12.2, "resistivity_times_mean_free_path_along_worst_axis_1e-16_ohm_m2": 41.5}, "structure": {"cell": {"a": 14.275, "b": 3.899, "c": 5.599, "beta": 102.92}, "sites": [["Ti", "4i", 0.203, 0, 0.6083], ["Ti", "4i", 0.4004, 0, 0.2083], ["Zn", "2a", 0, 0, 0], ["Zn", "4i", 0.1982, 0, 0.0988], ["Zn", "4i", 0.3999, 0, 0.7073], ["Ga", "2c", 0, 0, 0.5]], "relaxed_in": "r²SCAN", "starting_structure": "a calculated one from the Alexandria database"}, "ground_state": {"method": "r²SCAN", "program": "dft", "energy_above_hull_meV_per_atom": 74, "magnetic_order": "antiferromagnetic"}, "notes_on_the_results": {"notes": ["The plasma frequency is 3.85 eV along b, 2.27 at 22° from [101] and 2.05 at 26° from [10−1], with a root mean square of 2.84. On their own k-mesh, these sums have 0.40 states per eV and atom at the Fermi level.", "The resistivity times λ is 12.2 × 10⁻¹⁶ Ω m² along b, 33.5 at 21° from [101] and 41.5 at 26° from [10−1], with a harmonic mean of 22.0."]}, "run_times": {"this_property": ["r²SCAN single point with band energies, 5 runs (20 atoms, 324 k-points, spin-polarised): from 52 s (bands at 69 k-points) to 3.2 min (bands at 320 k-points) on 16 vCPUs, summing to 9.1 min.", "BoltzTraP2, band interpolation and Boltzmann transport, 3 runs (20 atoms, 22 bands): from 3 s (69 irreducible k-points) to 5 s (514 irreducible k-points) on 4 vCPUs (Intel Xeon), summing to 11 s.", "Together these used 2.4 vCPU-hours."]}}